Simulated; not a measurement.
{"formula": "CaFeSn(PO4)3", "space_group": "R3c", "property": "lattice thermal conductivity", "of": {"temperature_K": 600}, "method": {"name": "the phonons' Boltzmann equation with three-phonon, four-phonon and isotope scattering but none by spins, and wave-like tunnelling between branches, on forces from r²SCAN+U", "program": "The DFT code, phono3py 4.13 and FourPhonon 1.3, with our own scripts for the force constants", "known_error": "In our tests near 300 K, some in PBEsol, crystals that were too anharmonic for this method or had imaginary modes came out at 0.3 to 4 times the measured value."}, "notes": ["The crystal is taken as perfectly ordered, and any mixing of its elements on one kind of site, as in a solid solution, would usually lower the conductivity, and greatly if their masses differ widely.", "The forces are those of the antiferromagnetic state that was calculated, at 0 K. Heat that the spins carry is left out, and so is their scattering of phonons. That scattering would lower the lattice's part, above all where the spins are disordered. In our test at 300 K, MnF₂, MnO and MnTe, and NiO and Fe₂O₃ with a U, came out at 0.7 to 1.4 times their measured conductivities, but Cr₂O₃ at 3.4 times.", "An element's sites are numbered in the order in which the structure lists them.", "Wavevectors q are in the reciprocal axes of the conventional cell.", "The values leave out spin–orbit coupling.", "The remaining notes are on the crystal's structure and ground state.", "In our tests on oxides, the gap in r²SCAN with a U missed measured ones by 0.5 eV on average, and was about as often too wide as too narrow.", "r²SCAN+U can choose the wrong magnetic order, or give one to a crystal that really has none."], "caution": "Some of these results are doubtful; see the notes after them.", "structure": {"cell": {"a": 8.639, "c": 21.997}, "sites": [["Ca", "6a", 0, 0, -0.0001], ["Fe", "6a", 0, 0, 0.1445], ["Sn", "6a", 0, 0, 0.35], ["P", "18b", 0.0013, 0.2936, 0.246], ["O", "18b", 0.0072, 0.1973, 0.1894], ["O", "18b", 0.0172, 0.184, 0.9134], ["O", "18b", 0.1423, 0.4566, 0.9719], ["O", "18b", 0.1686, 0.4789, 0.2472]], "relaxed_in": "r²SCAN+U (U = 2.5 eV on Fe)", "starting_structure": "a calculated one from the Materials Project"}, "values": {"conductivity_W_per_m_K": null}, "ground_state": {"method": "r²SCAN+U", "program": "dft", "energy_above_hull_meV_per_atom": 0, "magnetic_order": "antiferromagnetic"}, "notes_on_the_results": {"notes": ["The conductivity isn't settled, since at 600 K the calculated widths of its phonons are on average 11.0% of their frequencies, and we trust this perturbation theory only up to 8%. Without four-phonon scattering, whose calculated rates are unsure once they are so high, the mean width would be 5.7%. The fitted force constants give no imaginary phonon.", "The solution itself came to 1.20 W/(m K), as a mean over directions. That and the figures below may be far off, and count as no values. In our tests, crystals that were too anharmonic mostly came out at 0.4 to 0.9 times their measured conductivities, but CuI at 4 times. The force constants were fitted to the forces in 48 randomly displaced supercells, with Born charges found by perturbation theory with PBEsol+U, on the crystal as relaxed in that, with a U of 3.5 eV on Fe.", "By direction, the solution came to 1.24 W/(m K) in the plane of a and b, and 1.11 along c.", "The heat capacity is 2.72 MJ/(m³ K). In displacements as large as classical thermal motion's, the cubic forces are 19% of the harmonic ones. The strongest bonds set that figure, which says little of a loosely held atom. Over all the modes, most of which carry little heat, the phonons' widths are on average 11.0% of their frequencies, and would be 5.7% without four-phonon scattering. Four-phonon collisions make 47% of the scattering of those that carry the heat.", "Half of the heat is carried by phonons below 100 cm⁻¹, and nine tenths below 364, in a spectrum that reaches 1253 and whose widest gap runs from 675 to 950. Half is carried by free paths of over 0.74 nm, in modes that hold 2.7% of the heat capacity. Half is carried by phonons that are faster than 2.3 km/s, and half by those that live longer than 0.38 ps. These medians follow whichever modes still carry the heat, so more scattering can raise them.", "By frequency, in steps of 100 cm⁻¹ from zero, the shares of the heat are 50, 30, 5, 6, 1, 2 and 1%, with 4% above 700. By branch, counted from the lowest at each wavevector, the first 6 carry 11, 23, 3, 4, 2 and 2%, and the other 102 together 56%.", "These are the 8 modes with the largest shares of the heat on this mesh of 225 wavevectors, each with its number of equivalent wavevectors, its frequency, speed and lifetime, and their joint share: branch 2 at q = (1/5, 0, 0), ×6, 36 cm⁻¹, 3.8 km/s, 2.4 ps, 5.8%; branch 1 at q = (0, 0, 1/3), ×2, 21 cm⁻¹, 4.0 km/s, 12 ps, 5.3%; branch 2 at q = (0, 0, 1/3), ×2, 21 cm⁻¹, 4.0 km/s, 12 ps, 5.3%; branch 2 at q = (0, 1/5, 1/3), ×6, 40 cm⁻¹, 3.5 km/s, 2.0 ps, 3.4%; branch 4 at q = (1/5, 0, 0), ×6, 65 cm⁻¹, 5.6 km/s, 0.43 ps, 2.3%; branch 2 at q = (1/5, 0, 1/3), ×6, 41 cm⁻¹, 3.8 km/s, 0.80 ps, 1.6%; branch 2 at q = (0, 1/5, 2/3), ×6, 50 cm⁻¹, 3.0 km/s, 1.6 ps, 1.5%; branch 2 at q = (1/5, 1/5, 0), ×6, 59 cm⁻¹, 2.9 km/s, 1.2 ps, 1.1%. The modes nearest Γ also stand for the longer waves that the mesh misses, so their shares, and those of the lowest frequencies, depend on the mesh. The four-phonon rates are sampled at random, so the lifetime and share of a mode that is scattered mostly that way can be far off.", "It would be 51% higher without four-phonon scattering, the same with one isotope of each element, and the same by relaxation times. Tunnelling between modes gives 75% of it, or 0.90 W/(m K), which is left out of the shares of the heat above. In grains of 100 nm, whose walls scatter every phonon, it is 1.18 W/(m K), or 98% as much. That includes 0.90 W/(m K) of tunnelling, which was calculated again with the walls' scattering added to the modes' widths. Of the heat in those grains, tunnelling aside, half is carried below 105 cm⁻¹ and nine tenths below 371, and the lowest three branches carry 34%. With tunnelling, the conductivity within such a grain is 1.24 W/(m K) along a, 1.24 along b and 1.08 along c. Tunnelling isn't calculated again for the mean values without four-phonon scattering and with one isotope of each element, but is held at 0.90 W/(m K).", "By the fitted force constants, the lowest optical mode at Γ is 38 cm⁻¹, moving the atoms mostly perpendicular to c, with 100% of its kinetic energy on O (37% on O2 and 35% on O4); and the lowest mode of the waves that double the cell, at q = (0, 1/2, 1), is 50 cm⁻¹, with 56% of its kinetic energy on O (23% on O1 and 23% on O3), 19% on Sn and 17% on Ca. Under 40 cm⁻¹ the fit can be off by tens of cm⁻¹, and can hide a weak instability. A mode can be low because its atoms are heavy, so these shares needn't show which atom is held most loosely.", "At 600 K its phonons are strongly damped. Heat then also shifts their frequencies, which is left out, and can change the value by a third or more.", "A separate calculation of its harmonic spectrum, by frozen waves, found no imaginary mode at its own wavevectors."]}, "run_times": {"this_property": ["Drawing of randomly displaced supercells: 3 s on 4 vCPUs (Intel Xeon).", "r²SCAN+U single point, 52 runs (spin-polarised): from 18 s (108 atoms, 2 k-points) to 81 s (180 atoms, 4 k-points) on 16 vCPUs (AMD EPYC), summing to 36 min.", "PBEsol+U single point (36 atoms, 3×3×3 k-mesh, spin-polarised): 34 s on 4 vCPUs (AMD EPYC).", "PBEsol+U single point (36 atoms, 108 k-points, spin-polarised): 32 s on 16 vCPUs (AMD EPYC).", "PBEsol+U relaxation (36 atoms, 3×3×3 k-mesh, spin-polarised, 5 steps): 18 s on 16 vCPUs (AMD EPYC).", "PBEsol+U single point with band energies, 2 runs (36 atoms, 108 k-points, spin-polarised): 25 s (bands at 13 k-points) and 63 s (bands at 44 k-points) on 16 vCPUs (AMD EPYC).", "PBEsol+U DFPT permittivity and Born charges with their ground state (36 atoms, 50 k-points, further k-points of its own for the field's response, spin-polarised): 72 s on 16 vCPUs (AMD EPYC).", "phono3py and FourPhonon, phonon Boltzmann transport with three-phonon scattering and randomly sampled four-phonon processes, after a fit of force constants to given forces (36 atoms, 225 three-phonon q-points): 10 min on 16 vCPUs (AMD EPYC).", "Together these used 13 vCPU-hours."]}}